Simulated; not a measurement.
{"formula": "Sr2GaRuO6", "space_group": "C2/m", "property": "effective masses", "method": {"name": "r²SCAN without spin–orbit coupling or phonons, as the bare bands' conductivity masses, averaged over each edge's carriers at 300 K", "program": "The DFT code and BoltzTraP2 26.3.1", "known_error": "We have no test on magnets, whose masses depend strongly on the functional."}, "notes": ["A carrier's mass is the harmonic mean over directions.", "The distance to the next band is the least at one k-point, among the states within 0.1 eV of the edge.", "The masses are averaged over magnetic domains.", "The moments are held in their order, which a real crystal may have lost at 300 K. Another order, even of nearly the same energy, can halve or double a heavy mass.", "The remaining notes are on the crystal's structure and ground state.", "r²SCAN can choose the wrong magnetic order, or give one to a crystal that really has none."], "caution": "Some of these results are doubtful; see the notes after them.", "values": {"electron_mass_mₑ": 1.6, "electron_masses_by_direction_mₑ": {"at 2° from the normal to the bc plane": 1.1, "at 2° from c": 2.0, "along b": 2.1}, "electron_density_of_states_mass_mₑ": 2.5, "effective_density_of_conduction_states_at_300_K_per_cm3": 1e+20, "distance_to_the_next_conduction_band_of_its_spin_eV": 0.33, "hole_mass_mₑ": 2.5, "hole_masses_by_direction_mₑ": {"at 5° from the normal to the bc plane": 1.7, "along b": 3.2, "at 5° from c": 3.3}, "hole_density_of_states_mass_mₑ": 3.0, "effective_density_of_valence_states_at_300_K_per_cm3": 1.3e+20, "distance_to_the_next_valence_band_of_its_spin_eV": 0.28}, "structure": {"cell": {"a": 9.542, "b": 5.508, "c": 5.549, "beta": 125.51}, "sites": [["Sr", "4i", 0.2501, 0, 0.7487], ["Ga", "2a", 0, 0, 0], ["Ru", "2d", 0, 0.5, 0.5], ["O", "4i", 0.251, 0, 0.2065], ["O", "8j", 0.0231, 0.2513, 0.2749]], "relaxed_in": "r²SCAN", "starting_structure": "a calculated one, made by putting other elements into a structure from the Materials Project or the Crystallography Open Database and relaxing it with the learned potential PET-OMat"}, "ground_state": {"method": "r²SCAN", "program": "dft", "energy_above_hull_meV_per_atom": 0, "magnetic_order": "antiferromagnetic"}, "notes_on_the_results": {"notes": ["The gap of these bands, 0.97 eV, is well under HSE06's, 2.26, so their edges may be other states than the real ones, or have other shapes.", "The magnetic cell is twice as large as the crystal's primitive cell. That folds the bands, so the next band can be the same one, brought from another wavevector.", "The remaining notes are on the crystal's structure and ground state.", "Without a U, the gap in r²SCAN of a compound with moments on an open d shell can be several times too narrow.", "The ground state leaves out spin–orbit coupling, which is strong on Ru, and can change or remove the moments, and with them the order and any gap."]}, "run_times": {"this_property": ["r²SCAN single point with band energies, 5 runs (20 atoms, 150 k-points, spin-polarised): from 41 s (bands at 320 k-points) to 53 s (bands at 110 k-points) on 16 vCPUs (AMD EPYC), summing to 3.8 min.", "BoltzTraP2, band interpolation and Boltzmann transport (20 atoms, 12 bands, 625 irreducible k-points): 9 s on 4 vCPUs (AMD EPYC).", "Together these used 62 vCPU-minutes."]}}